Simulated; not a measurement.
{"formula": "CuMnHfSe4", "space_group": "Imma", "property": "surface energy and work function", "of": {"face": "(1 1 0)", "terminations": ["MnHfSe3.5 (out of MnHfSe4), with Cu at 1.34 Å beneath it as cut", "0.5 Se (out of MnHfSe4), with Cu at 1.27 Å beneath it as cut"]}, "method": {"name": "r²SCAN on a slab", "program": "dft", "known_error": "In our r²SCAN tests on four faces of Fe and Ni, work functions were 0.25 to 1.0 eV too low, and Fe's mean surface energy matched measurement; other magnets' are untested."}, "notes": ["The slab was started in the crystal's magnetic order, and no other was tried at the face.", "The surface stress is rough: in our test on one face of a metal, it went from 0.8 to 1.9 N/m with the mesh and the thickness.", "The moments are sizes, for each element's outermost atoms, however deep those lie. Each is within a sphere whose radius is about 0.4 of its atom's shortest bond, so a change in that bond at the face changes the value by that alone.", "The cut shares one plane's atoms unevenly between the two sides, and a face that ends in a whole plane can have very different values.", "The cut breaks 4.3 Cu–Se (2.38 to 2.42 Å), 4.3 Hf–Se (2.66 to 2.67 Å) and 3.5 Mn–Se (2.61 Å) bonds per nm², for the two new faces together.", "The slab's two sides differ, so its energy and stress are their means, and any pair of numbers is in the order of the terminations.", "The slab is bare and stoichiometric. A learned potential (PET-OMat) chose its cut and starting positions, from which r²SCAN relaxed it, with its middle held. A reconstruction may have been missed, and no other thickness was tried.", "The values leave out spin–orbit coupling.", "The remaining notes are on the crystal's structure and ground state.", "Without a U, r²SCAN can turn an insulating sulfide or selenide with moments into a metal, as r²SCAN did GaV₄S₈ in our tests, though most such metals had no gap in HSE06 either.", "r²SCAN can give a metal moments that are too large, or that the real one lacks, and can choose the wrong order."], "caution": "Some of these results are doubtful; see the notes after them.", "structure": {"cell": {"a": 7.581, "b": 7.627, "c": 10.73}, "sites": [["Cu", "4e", 0, 0.25, 0.6181], ["Mn", "4a", 0, 0, 0], ["Hf", "4c", 0.25, 0.25, 0.25], ["Se", "8h", 0, 0.004, 0.2469], ["Se", "8i", 0.236, 0.25, 0.0023]], "relaxed_in": "r²SCAN", "starting_structure": "a calculated one, made by putting other elements into a structure from the Materials Project or the Crystallography Open Database and relaxing it with the learned potential PET-OMat", "slab": {"atoms": 56, "thickness_A": 10.8, "surface_cell": {"a": 7.6, "b": 15.19, "gamma": 90.1}}}, "values": {"mean_surface_energy_J_per_m2": 0.59, "work_function_eV": [5.24, 5.49], "mean_tensile_surface_stress_averaged_over_directions_N_per_m": 0.7, "outer_atoms_move_out_from_slab_middle_A": [{"Se": {"least": 0.08, "greatest": 0.41}, "Hf": -0.31, "Mn": -0.22}, {"Se": -0.36}], "moment_within_spheres_of_topmost_atoms_μB": [{"Mn": 4.03}, {"Mn": {"least": 3.5, "greatest": 3.97}}], "their_moment_within_spheres_in_the_crystal_μB": [{"Mn": 4.04}, {"Mn": 4.04}]}, "ground_state": {"method": "r²SCAN", "program": "dft", "energy_above_hull_meV_per_atom": 22, "magnetic_order": "ferromagnetic"}, "notes_on_the_results": {"notes": ["Relaxing forms new Cu–Se bonds of 2.51 Å in place of severed ones.", "It moves Cu atoms by up to 2.1 Å, so the values are of a face that has rearranged, and may no longer end as it was cut.", "Another cut of this face gives 0.49 J/m², as the mean of its two sides."]}, "run_times": {"this_property": ["The learned potential PET-OMat, first guess at the structure, which DFT may not use (14 atoms): 11 s on 4 vCPUs (AMD EPYC).", "The learned potential PET-OMat, screening and relaxations of candidate slabs, 3 runs (at most 96 atoms): from 54 s (1 face) to 8.2 min (12 faces) on 16 vCPUs (AMD EPYC), summing to 11 min.", "r²SCAN relaxation in a fixed cell, 4 runs (spin-polarised, cell with vacuum): from 71 s (28 atoms, 25 k-points, 5 steps) to 26 min (56 atoms, 15 k-points, 9 steps) on 16 vCPUs, summing to 36 min.", "r²SCAN single point, 8 runs (spin-polarised): from 53 s (14 atoms, 832 k-points) to 10 min (56 atoms, 40 k-points, cell with vacuum) on 16 vCPUs, summing to 37 min.", "Together these used 22 vCPU-hours.", "These runs were for 4 cuts of its faces together."]}}